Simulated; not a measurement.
{"formula": "TiNbAu", "space_group": "P2_1/m", "property": "plasma frequency and Fermi velocity", "method": {"name": "r²SCAN", "program": "The DFT code and BoltzTraP2 26.3.1", "known_error": "In our tests on 28 metals, its plasma frequencies missed the measured ones by 13% in the median and were mostly too high, most of all in the magnets Fe and FeSn, at 1.7 and 2.6 times the measured."}, "notes": ["BoltzTraP2 interpolated the bands from 15698 irreducible k-points. The sums over the Fermi surface are at 300 K, without spin–orbit coupling. The plasma frequency is Drude's, unscreened. All electrons are taken to have one mean free path λ, which isn't calculated. Correlations that make electrons heavier are left out.", "These are the figures of the magnetic order that is given, and can change much with that order.", "The remaining notes are on the crystal's structure and ground state.", "r²SCAN can give a metal moments that are too large, or that the real one lacks, and can choose the wrong order."], "caution": "The crystal's structure or ground state is in some doubt; see the notes after the results.", "values": {"plasma_frequency_eV": 2.97, "rms_fermi_velocity_1e5_m_per_s": 2.69, "resistivity_times_mean_free_path_1e-16_ohm_m2": 17.4, "lowest_plasma_frequency_eV": 2.27, "highest_plasma_frequency_eV": 3.75, "resistivity_times_mean_free_path_along_best_axis_1e-16_ohm_m2": 12.7, "resistivity_times_mean_free_path_along_worst_axis_1e-16_ohm_m2": 27.6}, "structure": {"cell": {"a": 2.85, "b": 4.628, "c": 7.898, "beta": 96.22}, "sites": [["Ti", "2e", 0.0137, 0.25, 0.2275], ["Nb", "2e", 0.6732, 0.25, 0.5667], ["Au", "2e", 0.4368, 0.25, 0.8994]], "relaxed_in": "r²SCAN", "starting_structure": "a calculated one from the Alexandria database"}, "ground_state": {"method": "r²SCAN", "program": "dft", "energy_above_hull_meV_per_atom": 73, "magnetic_order": "antiferromagnetic", "kind_of_order_is_decided_in_this_method": false}, "notes_on_the_results": {"notes": ["The plasma frequency is 3.75 eV at 2° from the normal to the bc plane, 2.68 along b and 2.27 at 2° from c, with a root mean square of 2.97. On their own k-mesh, these sums have 0.80 states per eV and atom at the Fermi level.", "The resistivity times λ is 12.7 × 10⁻¹⁶ Ω m² at 3° from the normal to the bc plane, 17.4 along b and 27.6 at 3° from c, with a harmonic mean of 17.4.", "The remaining notes are on the crystal's structure and ground state.", "Another structure of this formula, one built by analogy with a form of TiNbAg, in space group P4/nmm, lies 65 meV per atom below the crystal.", "The magnetic order is undecided, since the lowest states are too close to rank with confidence."]}, "run_times": {"this_property": ["r²SCAN single point with band energies, 49 runs (12 atoms, 448 k-points, spin-polarised): from 33 s (bands at 108 k-points) to 2.9 min (bands at 497 k-points) on 16 vCPUs (Intel Xeon), summing to 62 min.", "BoltzTraP2, band interpolation and Boltzmann transport, 4 runs (12 atoms): from 5 s (18 bands, 108 irreducible k-points) to 27 s (20 bands, 1,990 irreducible k-points) on 4 vCPUs (AMD EPYC), summing to 47 s.", "BoltzTraP2, band interpolation and Boltzmann transport, 2 runs (12 atoms, 20 bands): 84 s (5,771 irreducible k-points) and 11 min (15,698 irreducible k-points) on 32 vCPUs.", "Together these used 23 vCPU-hours."]}}